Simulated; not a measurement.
{"formula": "CdZnTe2", "space_group": "P-4m2", "property": "point defect", "of": {"defect": "Te on Zn's site"}, "method": {"name": "r²SCAN+rVV10 supercell at one k-point, searched from several starting structures in PBEsol, corrected for its size, and set against HSE06's band edges", "program": "VASP 6.6.1, with our DFT code for the band edges and the permittivity, and pydefect 0.10.1 for the correction", "known_error": "This sort of defect wasn't checked systematically, but donors' levels deeper than 0.1 eV were 0.4 eV from measured ones on average, and anion vacancies' 0.6 eV; formation energies were 0.5 eV off for Schottky and Frenkel pairs, nearly all in halides, and a like calculation of neutral oxygen vacancies was 0.8 eV off."}, "notes": ["Charges from +4 to −2 were calculated, in a supercell of 48 atoms whose images lie 11.8 Å apart. There, at one mean-value k-point, away from Γ, VASP relaxed 24 defect structures with PBEsol, and then, with r²SCAN+rVV10, the best at each charge that the defect held. A relaxation stops, often at its first step in the second functional, once it is predicted to gain under 4 meV more in the first or 8 meV in the second, and that gain is counted. One that runs out of steps may have up to 50 meV left. The size correction (after Kumagai and Oba) uses a static permittivity of 10.4 to 10.6 by axis.", "The remaining notes are on the crystal's structure and ground state.", "The gap in r²SCAN+rVV10 is typically 20 to 30% too narrow, by our tests.", "With spin–orbit coupling a gap in r²SCAN+rVV10 is usually too narrow, so it needn't be nearer the real one than the gap without."], "caution": "Some of these results are doubtful; see the notes after them.", "structure": {"cell": {"a": 4.436, "c": 6.346}, "sites": [["Cd", "1a", 0, 0, 0], ["Zn", "1c", 0.5, 0.5, 0.5], ["Te", "2g", 0, 0.5, 0.2705]], "relaxed_in": "r²SCAN+rVV10", "starting_structure": "an ordered model of a disordered alloy, made by putting other elements into a structure from the Materials Project or the Crystallography Open Database and relaxing it with the learned potential PET-OMat"}, "values": {"host_band_gap_eV": 1.82, "stable_charges": [2, 1, 0, -2], "further_charges_may_be_stable": true, "transition_levels": [{"charges": "+2/+1", "above_valence_band_eV": 0.05, "below_conduction_band_eV": 1.77}, {"charges": "+1/0", "above_valence_band_eV": 0.42, "below_conduction_band_eV": 1.4}, {"charges": "0/-2", "above_valence_band_eV": 1.22, "below_conduction_band_eV": 0.59}], "formation_energy_with_fermi_level_at_valence_band_top_eV": {"+2": 1.01, "+1": 1.06, "0": 1.48, "-1": 2.71, "-2": 3.92}, "formation_energy_with_fermi_level_in_mid_gap_eV": 1.48, "growth_for_these_energies": {"favours_the_defect": "most", "chemical_potentials_from_elements_at_0_K_eV": {"Te": 0.0, "Zn": -1.07}, "in_equilibrium_with": ["the phases into which the crystal would decompose, in its place", "elemental Te", "solid CdTe from the Materials Project"]}, "opposite_growth": {"chemical_potentials_from_elements_at_0_K_eV": {"Te": -1.03, "Zn": -0.04}, "in_equilibrium_with": ["the phases into which the crystal would decompose, in its place", "elemental Cd", "solid ZnTe from the Materials Project"], "adds_to_formation_energy_eV": 2.07}, "unpaired_electrons": {"+2": 0, "+1": 1, "0": 0, "-2": 0}, "capture_of_a_carrier": {"charge_before": -2, "captures": "hole", "zero_phonon_line_eV": 1.21, "relaxation_energy_eV": 0.3, "mean_phonon_energy_meV": 12, "huang_rhys_factor": 24.6, "classical_barrier_to_nonradiative_capture_eV": 0.68, "emission_peak_if_radiative_eV": 0.91, "emission_width_at_300_K_eV": 0.3}}, "ground_state": {"method": "r²SCAN+rVV10", "program": "our DFT code", "energy_above_hull_meV_per_atom": 12, "magnetic_order": "none"}, "notes_on_the_results": {"notes": ["Aligned by the mean electrostatic potential, HSE06's valence-band top lies 0.24 eV below r²SCAN+rVV10's, and its conduction-band bottom 0.21 eV above r²SCAN+rVV10's, whose gap is 1.37 eV with the supercell's settings. These values leave out spin–orbit coupling, which narrows the ground state's gap by 0.27 eV. Unless it is said below, a deep level stays put while those edges move, so its depth changes by that edge's shift.", "The level (0/−2) takes more than one electron at once, but there the charge −1 lies 0.01 eV higher, so near that a negative U isn't shown.", "At a charge of +2, it has 4 Te at 2.95 Å, where Zn had 4 Te at 2.65 Å. At a charge of +1, with one unpaired electron and 81% of the atoms' spin on two Te, it has 4 Te at 2.87 to 3.34 Å, where Zn had 4 Te at 2.65 Å, and lies 0.6 Å off the site. At a charge of 0, it has 3 Te at 2.85 to 2.95 Å, where Zn had 4 Te at 2.65 Å, and lies 1.0 Å off the site. At a charge of −2, it has 2 Te at 2.87 to 3.11 Å and 2 Cd at 2.89 Å, where Zn had 4 Te at 2.65 Å, and lies 1.8 Å off the site, and one Te atom has moved 1.6 Å away from the defect's site.", "These energies put the crystal 12 meV per atom above its competing phases of other formulas, which is within the functional's error, so it is taken as level with them, which narrows the chemical potentials' range or fixes them.", "At a charge of −2 the defect can capture a hole from the valence-band top, which frees 1.21 eV. The atoms then move, by 8.0 amu^½ Å in mass-weighted distance, and give 0.30 eV to phonons, so the emission peaks at 0.91 eV. Of that relaxation, 0.06 eV is the correction for the cell's size, mostly for the ions' polarisation beyond it. The motion and its forces are only those within the cell. By the forces that set off that motion, the phonons' mean energy is 12 meV, and so the Huang–Rhys factor is 25. That makes the band 0.14 eV wide at half its height in the cold, and 0.30 eV at 300 K. The two states' parabolas cross 0.68 eV up, which is the classical barrier to capture without light. Any error in HSE06's gap passes into these energies. This capture is at the level (−1/−2), 1.21 eV above the valence-band top and 0.61 eV below the conduction-band bottom. That isn't among the levels above, since the state at a charge of −1 misses being stable by 0.01 eV where it comes nearest. In that state, with one unpaired electron and 74% of the atoms' spin on two Te, it has 3 Te at 2.87 to 3.33 Å and 1 Cd at 3.02 Å, where Zn had 4 Te at 2.65 Å, and lies 1.5 Å off the site, and one Te atom has moved 1.3 Å away from the defect's site. Stiff modes rule the phonons' mean energy, so the Huang–Rhys factor is a lower bound. In our tests in GaN, this method's emission peaks were 0.15 to 0.9 eV too low.", "That near the valence-band top, and at so high a charge, (+2/+1) may not lie in the gap at all, given the error of the correction for the cell's size.", "The level (+2/+1) lies inside r²SCAN's own valence band, and would leave the gap if it moved with that edge to HSE06's. Only the nearest neighbours are listed, so longer bonds may be left out.", "The remaining notes are on the crystal's structure and ground state.", "Another structure of this formula, one from the Materials Project in space group I-42d, lies 8 meV per atom below the crystal."]}, "run_times": {"this_property": ["Our DFT code, r²SCAN single point, 2 runs (4 atoms): 5 s (72 k-points) and 7 s (294 k-points) on 4 vCPUs (AMD EPYC).", "Our DFT code, r²SCAN single point with band energies, 3 runs (4 atoms): from 4 s (72 k-points, bands at 13 k-points) to 10 s (72 k-points, bands at 66 k-points) on 4 vCPUs (AMD EPYC), summing to 18 s.", "Our DFT code, HSE06 single point with band energies (4 atoms, 108 k-points, bands at 2 k-points): 22 s on 16 vCPUs (Intel Xeon).", "Our DFT code, r²SCAN DFPT Γ-point phonons, permittivity and Born charges with their ground state (4 atoms, 245 k-points, 700-point k-mesh for the density and further k-points of its own for the field's response): 1.8 min on 4 vCPUs (Intel Xeon Platinum 8375C).", "pydefect, finite-size charge corrections, 24 runs: 2 to 3 s each on 4 vCPUs, summing to 51 s.", "Its runs, timed or not, include those on the perfect crystal, and any on an element, but not those behind its hull of competing phases."]}}